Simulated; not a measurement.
{"formula": "NaCuUS3", "space_group": "Cmcm", "property": "magnetic ground state among collinear orders", "method": {"name": "r²SCAN", "program": "dft", "known_error": "On compounds of Ce, Yb and the actinides in our tests, it told rightly whether a magnet has a net moment or is an antiferromagnet in 29 of 41, and gave moments to 30 of 43 that have no magnetic order. Its competing phases and elements may have used any of our builds. Put on one zero, their energies agreed within 0.13 meV per atom in nine of ten, but about one magnetic run in fifty ended in another state."}, "notes": ["The moments are spins alone, and a site's is that within a sphere whose radius is about 0.4 of its atom's shortest bond.", "A label such as S1 counts that element's sites, in the structure's order.", "The values with spin–orbit coupling rest on a further run, with no atom moved and the spins started along c. All the others leave it out. A small change in an actinide's spin doesn't show that the coupling matters little.", "A partly filled 5f shell has several states in r²SCAN, and a calculation can end in one that is up to 0.1 eV per atom above the lowest, with another gap and another ranking of the magnetic orders.", "The moments on uranium are the spins alone, without the orbital moment, which opposes the spin and is usually as large or larger. The real moments on uranium, and their order, may be quite different, or they may vanish.", "r²SCAN puts the filled 5f levels of uranium too high and the empty ones too low, so the real gap may be much wider than r²SCAN's.", "With spin–orbit coupling a gap in r²SCAN is usually too narrow, so it needn't be nearer the real one than the gap without."], "caution": "Some of these results are doubtful; see the notes after them.", "structure": {"cell": {"a": 3.92, "b": 12.781, "c": 10.392}, "sites": [["Na", "4c", 0, 0.2505, 0.25], ["Cu", "4c", 0, 0.5286, 0.25], ["U", "4a", 0, 0, 0], ["S", "4c", 0, 0.9254, 0.25], ["S", "8f", 0, 0.3656, 0.5733]], "relaxed_in": "r²SCAN", "starting_structure": "a calculated one from the Alexandria database"}, "values": {"magnetic_order": "ferromagnetic", "kind_of_order_is_decided_in_this_method": false, "net_moment_μB_per_formula_unit": 2.0, "magnetisation_T": 0.18, "site_moments_μB": {"Cu": -0.05, "U": 1.94, "S1": -0.04, "S2": -0.04}, "with_spin_orbit": {"sizes_of_spin_moments_μB": {"U": 1.82}, "net_spin_moment_μB_per_formula_unit": 1.89}, "without_it_on_the_same_k_points": {"sizes_of_spin_moments_μB": {"U": 1.94}, "net_spin_moment_μB_per_formula_unit": 2.0}, "list_of_orders": [{"order": "parallel spins", "energy_meV_per_magnetic_atom": 0}, {"order": "spins opposed in none of the U–U pairs at 3.92 Å, none at 5.20 Å and half at 6.68 Å", "energy_meV_per_magnetic_atom": 0.1}, {"order": "spins opposed in none of the U–U pairs at 3.92 Å, none at 5.20 Å and all at 6.68 Å", "energy_meV_per_magnetic_atom": 0.1}, {"order": "spins opposed in all of the U–U pairs at 3.92 Å, none at 5.20 Å and half at 6.68 Å", "energy_meV_per_magnetic_atom": 4.5}]}, "ground_state": {"method": "r²SCAN", "program": "dft", "energy_above_hull_meV_per_atom": 0}, "notes_on_the_results": {"notes": ["By their coarse meshes of k-points, the list's energies can be several meV off.", "The magnetic order is undecided, since the lowest states are too close to rank with confidence. One of them has opposed spins and no net moment, and the values are for another.", "This is the lowest state found from 11 collinear starts. The list's distances and energies, per U, are from rougher runs with fewer k-points, on the structure relaxed from parallel spins. With the full k-points, and relaxed only where that promised a gain, the best other state of short period (spins opposed in none of the pairs at 3.92 Å, none at 5.20 Å and all at 6.68 Å) lies 0.1 meV per U higher. An order that turns over less often, as with two layers up and two down, or unevenly, as with one spin in four, lies closer to parallel spins, at +0.1 meV per U with the full k-points, but isn't counted as the best other state. The list leaves out further states, from +4.7 up."]}}